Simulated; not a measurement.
{"fragment": "BH", "formula": "BH", "face": "Ru(10-15)", "about": "Part of a network of reactions for the thermal atomic layer deposition of Ru on itself. The slab was cut from the crystal at rev-vdW-DF2's lattice (a = 2.711, c = 4.276 Å), and is 7.2 Å thick, with its lowest 50% of atoms held. It has narrow (0001) terraces, between steps of both close-packed sorts. In rev-vdW-DF2's tests of this slab with Cl, CO and an adatom, a finer k-mesh than the energies' moved an energy of adsorption by up to 0.01 eV (0.6%), a wider cell (where the site was the same) by 0.01 eV (0.6%), and more held layers by 0.13 eV (7.0%), where the percentages are of those energies' mean size.", "method": "Plane-wave PAW DFT. rev-vdW-DF2 made the structures and vibrations, from starts that learned potentials proposed, and r²SCAN+rVV10, optB88-vdW and RPBE are single points on those structures. optB88-vdW is close kin to rev-vdW-DF2, so their agreement shows little, and RPBE has no dispersion, so it binds large fragments too weakly. A star marks what is adsorbed. Each fragment is alone in its cell on a clean face, where a film that grows is crowded and rough. Energies are electronic, with no zero-point energy unless they say so. The slab is Ru80, with its lowest 40 atoms held, in a cell of 1.35 nm² by 22.5 Å, with a dipole correction. Its k-mesh is 2×2 shifted for structures and 3×3 for energies, which are extrapolated from a Gaussian smearing of 0.2 eV. Each energy had a search for lower electronic states. rev-vdW-DF2's also tested for a magnet, and the other methods have spin only where it found one. Free molecules and solids were relaxed in rev-vdW-DF2 too, in cells and meshes of their own, and each method has one cutoff for them and the slab. Atoms count as bonded within 1.22 times the sum of their covalent radii plus 0.1 Å, and hollows of different stacking aren't told apart. Wavenumbers are with the slab held still, so by the reduced mass the stretch of a bond to one of its atoms is too low, by up to about half where that atom is much the lighter.", "search": "The learned potential PET-MAD relaxed 32 starts, which were made by docking it at random sites. It then tried 16 changes to the lowest. Another learned potential relaxed 48 more starts. DFT relaxed 3 of the proposed structures.", "known_errors": ["Against 9 binding energies of H, O and small molecules on Ru, Rh and Ir, derived from measurements, the mean absolute error was 0.33 eV (29% of the mean size) in rev-vdW-DF2, 0.49 (43%) in r²SCAN+rVV10, 0.33 (29%) in optB88-vdW and 0.29 (25%) in RPBE. In rev-vdW-DF2, all of them were too strong. RPBE's error is mostly that of NH₃ and two alkanes, which it binds too weakly or not at all. In rev-vdW-DF2, 7 differences between them of over 0.2 eV (0.61 on average) were 25% off, and 100% had the right sign. So rev-vdW-DF2 missed our pass mark (0.2 eV and 25%, with differences under 50% off and 85% right in sign). Trends between faces are barely tested. No measured case had a halogen, a precursor or a large ligand, or was on Mo or a compound.", "A random 75 early fragments were searched again, about three times as hard and from another seed. In rev-vdW-DF2 that found a state over 0.1 eV lower (3% of a mean formation energy) in 6 of them, by at most 0.8 eV. The larger ones among them had had about 50 to 65 starts on PET-MAD, where later ones have 112."], "formation_energy_eV": {"reaction": "BH3(g) → BH* + H2(g)", "rev-vdW-DF2": -2.27, "r²SCAN+rVV10": -2.46, "optB88-vdW": -2.02, "RPBE": -1.87, "range": "0.59 eV, 27% of their mean size (0.44 eV without RPBE)", "signs": "agree"}, "in_rev-vdW-DF2": {"bonded": "B to 4 Ru; H to 1 Ru", "bonds_to_the_slab_Å": {"B1–Ru(s)": [2.13, 2.13, 2.14, 2.19], "H2–Ru(s)": [1.87]}, "own_bonds_Å": {"B1–H2": 1.33}, "bader_charge_e": -0.19, "bader_charges_e": {"B1": 0.2, "H2": -0.39}, "work_function_eV": {"clean": 4.87, "with_it": 4.91}, "d_band_centre_of_the_bonded_atoms_when_clean_eV": -1.42, "largest_move_of_a_slab_atom_Å": 0.08, "wavenumbers_cm-1": "263 349 441 475 841 1749", "poses_and_their_eV_above_it_on_the_structures_mesh": [["B to 4 Ru; H to 1 Ru", 0.0], ["B to 4 Ru", 0.03], ["B to 5 Ru; H to 1 Ru", 0.06]], "structure_Å": "B1 0.00 0.00 0.01; H2 0.37 0.63 1.12; Ru(s) -0.77 1.29 -1.51; Ru(s) -0.48 -1.46 -1.46; Ru(s) 1.50 1.51 -0.08; Ru(s) 1.80 -1.23 -0.12"}, "run_times": ["a search for a fragment's poses with the learned potential PET-MAD (82 atoms): 280 s on 16 vCPUs (Intel Xeon).", "relaxations with a learned potential, and not DFT (82 atoms): 8 s on one shared H100.", "rev-vdW-DF2 relaxation of a slab, 4 runs (80 to 82 atoms): 45 to 82 s each on 16 vCPUs (AMD EPYC).", "rev-vdW-DF2 single point on a slab, with a search for lower electronic states, 3 runs (80 to 82 atoms): 29 to 1,538 s each on 16 vCPUs (AMD EPYC, Intel Xeon).", "r²SCAN+rVV10 single point on a slab, with a search for lower electronic states, 2 runs (80 to 82 atoms): 156 to 187 s each on 16 vCPUs (AMD EPYC).", "optB88-vdW single point on a slab, with a search for lower electronic states, 2 runs (80 to 82 atoms): 54 to 95 s each on 16 vCPUs (AMD EPYC, Intel Xeon).", "RPBE single point on a slab, with a search for lower electronic states, 2 runs (80 to 82 atoms): 37 to 40 s each on 16 vCPUs (AMD EPYC).", "rev-vdW-DF2 force constants of an adsorbate by finite differences in the DFT code (82 atoms): 224 s on 16 vCPUs (AMD EPYC)."]}